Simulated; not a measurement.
{"formula": "La2Ir3AuGe4", "space_group": "P-4m2", "property": "electric field gradients and quadrupole couplings", "method": {"name": "r²SCAN", "program": "dft", "known_error": "These runs use's own PAW data, which differ from the ground state's."}, "notes": ["The gradients are for atoms at rest. Vzz is the tensor's principal value of largest size. A coupling is the size of eQVzz/h, for the isotope's tabulated quadrupole moment Q (Stone, IAEA, INDC(NDS)-0833, 2021). A site's number counts its element's sites in the structure's order.", "Spin–orbit coupling is left out, which can move the gradients at and beside Ir and Au. In our tests it moved some heavy elements' by next to nothing, and Bi's in Bi₂Se₃ by over half."], "structure": {"cell": {"a": 4.368, "c": 10.111}, "sites": [["La", "2g", 0, 0.5, 0.2603], ["Ir", "1a", 0, 0, 0], ["Ir", "2g", 0, 0.5, 0.6216], ["Au", "1b", 0.5, 0.5, 0], ["Ge", "1c", 0.5, 0.5, 0.5], ["Ge", "1d", 0, 0, 0.5], ["Ge", "2g", 0, 0.5, 0.8625]], "relaxed_in": "r²SCAN", "starting_structure": "a calculated one from the Alexandria database"}, "values": {"sites": {"La": {"Vzz_1e21_V_per_m2": 4.99, "asymmetry": 0.64, "isotope": "139La", "quadrupole_coupling_size_MHz": 24.9, "highest_NQR_line_MHz": 5.1}, "Ir1": {"Vzz_1e21_V_per_m2": -9.54, "asymmetry": 0.0, "isotope": "191Ir", "quadrupole_coupling_size_MHz": 188, "highest_NQR_line_MHz": 94.2}, "Ir2": {"Vzz_1e21_V_per_m2": 2.29, "asymmetry": 0.11, "isotope": "191Ir", "quadrupole_coupling_size_MHz": 45.2, "highest_NQR_line_MHz": 22.6}, "Au": {"Vzz_1e21_V_per_m2": 10.7, "asymmetry": 0.0, "Vzz_axis": "along c", "isotope": "197Au", "quadrupole_coupling_size_MHz": 142, "highest_NQR_line_MHz": 71.0}, "Ge1": {"Vzz_1e21_V_per_m2": -5.39, "asymmetry": 0.0, "isotope": "73Ge", "quadrupole_coupling_size_MHz": 25.5, "highest_NQR_line_MHz": 4.25}, "Ge2": {"Vzz_1e21_V_per_m2": -5.36, "asymmetry": 0.0, "isotope": "73Ge", "quadrupole_coupling_size_MHz": 25.4, "highest_NQR_line_MHz": 4.24}, "Ge3": {"Vzz_1e21_V_per_m2": 5.3, "asymmetry": 0.46, "isotope": "73Ge", "quadrupole_coupling_size_MHz": 25.1, "highest_NQR_line_MHz": 4.11}}}, "ground_state": {"method": "r²SCAN", "program": "dft", "energy_above_hull_meV_per_atom": 64, "magnetic_order": "none"}, "notes_on_the_results": {"notes": ["By Löwdin's projections in the DFT code, Au's d orbitals hold 9.56 electrons, and dxy + dx²−y² − (dxz + dyz)/2 − dz² is +0.02, with z along the axis of Vzz. These counts move charge from anions to cations, so they compare only between sites with like neighbours, and to about 0.03 electron. A positive imbalance makes Vzz more positive, but uneven p orbitals, which aren't counted, often outweigh it.", "The gradient at Au is less sure than the known error says. Those of linear gold(I) were 11 to 38% too small, and those of square-planar gold(III) up to 1.9 mm/s off, most of all where the measured one is near zero.", "The gradient at Ir1 and Ir2 is less sure than the known error says.", "At La, Ir1, Ir2, Ge1, Ge2 and Ge3, a coarser mesh of k-points may change the gradient by up to a quarter, or by 0.04 × 10²¹ V/m² where it is small."]}, "run_times": {"this_property": ["r²SCAN single point with electric field gradients (10 atoms, 2,028 k-points): 2.3 min on 4 vCPUs (Intel Xeon).", "r²SCAN single point with electric field gradients on a coarser k-mesh as a check (10 atoms, 968 k-points): 4.2 min on 4 vCPUs (Intel Xeon).", "r²SCAN single point (10 atoms, 486 k-points): 52 s on 4 vCPUs (AMD EPYC).", "Together these used 29 vCPU-minutes."]}}